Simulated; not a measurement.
{"formula": "Fe6CoPt", "space_group": "R-3m", "property": "magnetocrystalline anisotropy and orbital moments", "method": {"name": "r²SCAN with spin–orbit coupling, in the projected form, by second variation, summed by tetrahedra", "program": "dft", "known_error": "On 20 ferromagnetic metals in our tests, given their measured structures and orders, it had the measured easy direction for 16 and the anisotropy constant within a factor of two for 10, but another order can reverse its sign. r²SCAN has no unique form for spins that can tilt. On 60 random magnets with small cells, in the DFT code but with smearing, older PAW data and coarser k-meshes, the spin–orbit part in its multicollinear form, which we trust less, differed from the projected form's by a median of 21%, and had the other sign for 6. In the projected form, second variation came within 10% of self-consistent runs for 56 of the 58 of those that had both."}, "notes": ["With so heavy an element, second variation can be a third off a self-consistent result.", "The anisotropy is for 0 K, and includes the dipolar energy. We haven't tested the orbital moments against measurements.", "An element's sites are numbered as they come in the structure.", "The remaining notes are on the crystal's structure and ground state.", "r²SCAN puts the magnetic metals Cr, Fe and Co too low in energy beside many of their compounds, so one that has been made can seem unstable, most of all where that element is among its competing phases.", "r²SCAN can give a metal moments that are too large, or that the real one lacks, and can choose the wrong order."], "values": {"anisotropy_constant_MJ_per_m3": -1.83, "anisotropy_energy_meV_per_magnetic_atom": -0.16, "easy_plane_at_right_angles_to": "c", "direction_is_clear_of_the_k_point_error": true, "field_that_turns_it_out_of_the_plane_T": 2.0, "spin_magnetisation_T": 2.29, "orbital_moments_μB": {"spins along c": {"Fe1": 0.08, "Fe2": 0.05, "Fe3": 0.063, "Co": 0.075, "Pt": 0.131}, "spins along a": {"Fe1": 0.071, "Fe2": 0.049, "Fe3": 0.068, "Co": 0.075, "Pt": 0.129}}}, "structure": {"cell": {"a": 4.105, "c": 20.119}, "sites": [["Fe", "6c", 0, 0, 0.1207], ["Fe", "6c", 0, 0, 0.2505], ["Fe", "6c", 0, 0, 0.3714], ["Co", "3a", 0, 0, 0], ["Pt", "3b", 0, 0, 0.5]], "relaxed_in": "r²SCAN", "starting_structure": "a calculated one from the Alexandria database"}, "ground_state": {"method": "r²SCAN", "program": "dft", "energy_above_hull_meV_per_atom": 17, "magnetic_order": "ferromagnetic"}, "notes_on_the_results": {"notes": ["Spin–orbit coupling is added to the collinear state by second variation. In r²SCAN the spin moments within atomic spheres are Fe1 3.05, Fe2 2.69, Fe3 3.02, Co 1.98, Pt 0.59 μB. The magnetic atoms are taken to be those of Fe1, Fe2, Fe3 and Co.", "The spins lie in the plane at right angles to c. Along c they cost 0.160 meV per magnetic atom more, so K = −1.83 MJ/m³, to within about 0.13 from the k-points and how they are summed.", "In meV per magnetic atom, the energy along a less that along c is made of −0.136 from spin–orbit coupling in second variation with smearing, −0.022 from removing the smearing and −0.001 from the dipolar fields between the atoms (without a sample's shape). Half the change in each element's spin–orbit energy is Fe +0.015, Co +0.002, Pt −0.142. That splits what two elements cause together equally between them, and would add up to the first part if second order were exact.", "Orbital moments are means over a site's atoms, projected on orthogonalised (Löwdin) atomic orbitals, in second variation, and positive where parallel to the atom's spin.", "As a magnet it has no easy axis, and so no magnetic hardness.", "The dipolar part is summed over the spin density of the run without spin–orbit coupling. It leaves out each atom's field on itself, taking an atom to be all the points that lie nearest to it.", "In its projected form, r²SCAN sees the spin density only along the direction that is being tested, so a tilt of the spins away from that direction has no exchange field.", "The finest k-mesh has 13,500 points. The directions' energies are summed on it by tetrahedra, which have no smearing but converge more slowly with the k-mesh. The density, the spin and orbital moments and the elements' shares have a Gaussian smearing of 0.1 eV. The PAW data and the cutoff, of 627 eV, are the defaults of the DFT code."]}, "run_times": {"this_property": ["r²SCAN single point (8 atoms, 500 k-points, spin-polarised): 26 s on 4 vCPUs (Intel Xeon).", "NumPy and SciPy, dipolar sum over the spin density: 4 s on 4 vCPUs (Intel Xeon).", "r²SCAN single point with force-theorem magnetic anisotropy, continued from the converged state, 2 runs (8 atoms, 500 k-points, spin-polarised): 3.6 min (4,000-point k-mesh for the non-self-consistent bands) and 8.9 min (13,500-point k-mesh for the non-self-consistent bands) on 4 vCPUs (Intel Xeon).", "Together these used 52 vCPU-minutes."]}}